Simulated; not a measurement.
{"formula": "YNiRh", "space_group": "Imma", "property": "Bader charges", "method": {"name": "r²SCAN, with Bader's analysis of the density", "program": "our DFT code", "known_error": "In our tests on over 100 crystals, our DFT code's and VASP's mean charges of an element differed by 0.01 e in the median, and by about 0.3 e at most, in perchlorates, where our DFT code's match a calculation with all the electrons."}, "notes": ["A Bader charge is not an oxidation state: in a salt it's usually smaller, and in an alloy it also counts how the atoms share the space.", "Our own script averages the atoms' charges, and gives any maximum of the density on a bond between two like atoms of a non-metal or metalloid to those atoms.", "Electrons between the atoms, as in an electride, count as an atom's unless the density has a maximum there."], "values": {"mean_charges_e": {"Y": 1.57, "Ni": -0.49, "Rh": -1.08}, "mean_basin_volumes_Å3": {"Y": 14.4, "Ni": 14.7, "Rh": 19.7}}, "structure": {"cell": {"a": 5.001, "b": 5.376, "c": 7.277}, "sites": [["Y", "4e", 0, 0.25, 0.6199], ["Ni", "4c", 0.25, 0.25, 0.25], ["Rh", "4a", 0, 0, 0]], "relaxed_in": "r²SCAN", "starting_structure": "a calculated one, made by putting other elements into a structure from the Materials Project or the Crystallography Open Database and relaxing it with the learned potential PET-OMat"}, "ground_state": {"method": "r²SCAN", "program": "our DFT code", "energy_above_hull_meV_per_atom": 22, "magnetic_order": "none"}, "run_times": {"this_property": ["Our DFT code, r²SCAN single point with Bader charges (6 atoms, 10×10×10 k-mesh): 24 s on 4 vCPUs (AMD EPYC)."]}}